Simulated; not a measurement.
{"material": "amorphous Si₅₁Al₄₉ oxide", "family": "silicate glasses and oxynitrides", "design": {"base": "Si", "second": "Al", "second_percent": 49, "third": null, "third_percent": 0, "fourth": null, "fourth_percent": 0, "nitrogen": 0}, "nominal_atomic_percent": {"Al": 17.79, "O": 63.7, "Si": 18.51}, "method": "The learned potential PET-MAD-S 1.6 cooled 6 melts of about 101 atoms (starting temperature 3700 to 4500 K) at 81 to 98 K/ps, with its pressure corrected to DFT's, to 45% of their starting temperature, and then to 300 K in a few ps. r²SCAN+rVV10 then relaxed each glass's atoms and volume at 0 K. Springs kept the hot anions from pairing. So fast a quench leaves more disorder than a real glass has, and the composition may really crystallise or unmix. VASP then calculated the cells in r²SCAN+rVV10 at one k-point, without spin. A cell counts as relaxed if no force is over 0.15 eV/Å. A learned potential proposes how the ions follow a strain or a field, and directions in which it slides are pinned. That can leave one cell's modulus a fifth too high. The moduli are Voigt's averages, an upper bound. Neighbours are counted within 1.32 times the cation's usual distance to its three nearest anions, and their means are over the cations. The mean bond length averages each kind of bond's median. The formation energy is from the elements' crystals and molecules, whose runs had their own cutoff and k-meshes, with no correction. The electrons' responses are plain r²SCAN's. The spectrum is of independent electrons on a finer mesh, with the empty bands raised by HSE06's shift. Tauc's line is fitted where α is 30,000 to 200,000 per cm, and no gap is given where it ends well below the cells' lowest transitions. The index is at 633 nm, from ε∞ in a finite field, with that spectrum's dispersion.", "check_against_measurements": {"summary": "Against measurements on dense films and bulk glasses of oxides and oxynitrides, this method's mean error, and its root-mean-square error in a change, were: density 1% low and 5% (45 cases); Young's modulus 18% low and 21% (29 cases); index 1% high and 3% (34 cases); dielectric constant κ 3% low and 37% (76 cases); Tauc gap 13% low and 23% (31 cases, and 1 with no value). Over amorphous materials of all sorts, they were 1% high and 2% for 50 bond lengths, and 1% high and 13% for 53 coordination numbers. No formation energy or thermal conductivity was compared.", "properties": {"density": {"bar": "met", "least_change_taken_as_resolved": "12%"}, "Young's modulus": {"bar": "missed, with an error in a change of 21% (23% among films), against a bar of 11% and 64% for predicting no change", "least_change_taken_as_resolved": "26%"}, "refractive index": {"bar": "missed, with an error in a change of 4.1% among films, against a bar of 3.5% and 19% for predicting no change", "least_change_taken_as_resolved": "7%"}, "dielectric constant κ": {"bar": "missed, with an error in a change of 37% (45% among films), against a bar of 15% and 90% for predicting no change", "least_change_taken_as_resolved": "57%"}, "Tauc gap": {"bar": "missed, with an error in a change of 23%, against a bar of 9% and 39% for predicting no change", "least_change_taken_as_resolved": "26%"}, "mean bond length": {"bar": "missed, with an error in a change of 2.7% among films, against a bar of 2% and 22% for predicting no change", "least_change_taken_as_resolved": "4%"}, "mean coordination number": {"bar": "missed, with an error in a change of 13% (15% among films), against a bar of 10% and 69% for predicting no change", "least_change_taken_as_resolved": "17%"}}}, "density_g_per_cm3": {"mean": 2.603, "standard_error": 0.066, "cells": 6}, "youngs_modulus_gpa": {"mean": 86.487, "standard_error": 5.272, "cells": 5}, "refractive_index": {"mean": 1.551, "standard_error": 0.019, "cells": 4}, "static_dielectric_constant": {"mean": 5.738, "standard_error": 0.472, "cells": 4}, "tauc_gap_ev": {"mean": 6.215, "standard_error": 0.058, "cells": 4}, "mean_coordination": {"mean": 4.186, "standard_error": 0.028, "cells": 6}, "mean_bond_length_angstrom": {"mean": 1.714, "standard_error": 0.002, "cells": 6}, "formation_energy_ev_per_atom": {"mean": -3.038, "standard_error": 0.006, "cells": 6}, "reuss_lower_bound_on_youngs_modulus_gpa": 73.407, "neighbours": {"Al": {"O": {"number": 4.361, "median_distance_angstrom": 1.801}}, "O": {"Al": {"number": 1.22, "median_distance_angstrom": 1.801}, "Si": {"number": 1.166, "median_distance_angstrom": 1.622}}, "Si": {"O": {"number": 4.018, "median_distance_angstrom": 1.622}}}, "spectrum": {"note": "Near and below the gap it includes the defect states that so fast a quench leaves.", "photon_energy_ev": [5.2, 5.7, 6.2, 6.7, 7.2, 7.7, 8.2, 8.7, 9.2], "epsilon_2": [0.002, 0.003, 0.011, 0.057, 0.128, 0.247, 0.436, 0.593, 0.763]}, "notes_on_the_results": {"remarks": ["Cell 1 gave no elastic constants. They came out unstable, which this method's noise can cause.", "HSE06's highest filled and lowest empty levels at Γ, which may be a defect's, lie 6.23, 5.15, 5.72, 5.59 eV apart in the cells. It puts the six levels on each side of the gap 1.15 eV further apart, on average, than r²SCAN does.", "Tauc's line is fitted to the cells' mean r²SCAN spectrum of independent electrons, raised by that much, where α is 30,000 to 200,000 cm⁻¹. α first reaches 10,000 cm⁻¹ at 6.70 eV and 100,000 cm⁻¹ at 8.20 eV.", "The cells' own indices are 1.595, 1.562, 1.501, 1.547, and those cells' mean density is 2.579 g/cm³."]}, "run_times": ["melt and quench on the learned potential PET-MAD-S 1.6 (with VASP's single points, to correct its pressure), 3 runs (102 atoms): 4,038 to 9,279 s each on 4 vCPUs (AMD EPYC, Intel Xeon).", "r²SCAN+rVV10 relaxation in VASP, 6 runs (99 to 102 atoms): 262 to 566 s each on 16 vCPUs (AMD EPYC).", "r²SCAN response to a field in VASP, 4 runs (99 to 102 atoms): 752 to 1,686 s each on 16 vCPUs (AMD EPYC, Intel Xeon).", "r²SCAN+rVV10 force constants in VASP, 4 runs (99 to 102 atoms): 439 to 627 s each on 16 vCPUs (AMD EPYC, Intel Xeon).", "r²SCAN+rVV10 elastic constants in VASP, with no result: 1,181 s on 16 vCPUs (AMD EPYC).", "HSE06 levels in VASP, 4 runs (99 to 102 atoms): 114 to 132 s each on 16 vCPUs (AMD EPYC, Intel Xeon).", "r²SCAN optical spectrum in VASP, 4 runs (99 to 102 atoms): 387 to 693 s each on 16 vCPUs (AMD EPYC, Intel Xeon).", "melt and quench on the learned potential PET-MAD-S 1.6, 3 runs (99 to 102 atoms): 3,425 to 7,322 s each on 4 vCPUs (AMD EPYC, Intel Xeon).", "r²SCAN+rVV10 elastic constants in VASP, 5 runs (99 to 102 atoms): 622 to 1,305 s each on 16 vCPUs (AMD EPYC, Intel Xeon).", "r²SCAN response to a field in VASP (again, by damped steps, as the Born charges had missed their sum rule) (102 atoms): 2,547 s on 16 vCPUs (AMD EPYC)."]}